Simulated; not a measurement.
{"formula": "YCo2Zn4", "space_group": "I4/mmm", "property": "altermagnetism and spin splitting", "method": {"name": "r²SCAN", "program": "dft", "known_error": "Its classing of a given order agreed with a second analysis for all 137 antiferromagnets in our tests, so it is as sure as the calculated order and structure."}, "notes": ["The remaining notes are on the crystal's structure and ground state.", "r²SCAN puts the magnetic metals Cr, Fe and Co too low in energy beside many of their compounds, so one that has been made can seem unstable, most of all where that element is among its competing phases.", "r²SCAN can give a metal moments that are too large, or that the real one lacks, and can choose the wrong order."], "values": {"is_altermagnet": false, "largest_spin_moment_within_a_sphere_μB": 1.81}, "structure": {"cell": {"a": 6.472, "c": 4.902}, "sites": [["Y", "2a", 0, 0, 0], ["Co", "4d", 0, 0.5, 0.25], ["Zn", "8h", 0.3069, 0.3069, 0]], "relaxed_in": "r²SCAN", "starting_structure": "a calculated one from the Alexandria database"}, "ground_state": {"method": "r²SCAN", "program": "dft", "energy_above_hull_meV_per_atom": 56, "magnetic_order": "antiferromagnetic"}, "notes_on_the_results": {"notes": ["In the calculated order, spins are parallel out to 2.45 Å, and opposed in 3/4 of the Co–Co pairs at 4.58 Å and in none at 4.90 Å. The real crystal's pattern can be another.", "It isn't an altermagnet, since a translation takes one spin's atoms to the other's, which makes the two spins' bands the same at every k-point. None of the orders that were searched is one."]}}